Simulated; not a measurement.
{"series": "Loss of an alkene from NHtBu in Zn(NHtBu)Z, in the gas", "what_changes": "the ligand Z, which stays", "about": "These values are gathered from the members' own records, and the series may have further members that aren't given here. A pair of members is compared in the methods that have both. The methods disagree on it if two put it in opposite orders, each by more than any stated margin, and it's otherwise too close to tell if one is within that margin. Signs are counted likewise. A percentage is null where the mean size is within the margin. Agreement between methods doesn't show that they're right.", "quantities": [{"quantity": "the reaction's enthalpy at 298 K, in kJ/mol", "methods_and_checks": ["Single points, in Gaussian bases, on PBE0-D3(BJ) structures, with shared vibrational and spin–orbit terms. CCSD(T) is in a triple-zeta basis, with MP2's correction to quadruple zeta. A member may never have been made. The check that follows covers only the members that are marked as within it. On 16 measured enthalpies of reductive elimination (of H2, CH4, SiH4 or a halogen, mostly from groups 13 and 14), ωB97M-V is off by a mean of 11 kJ/mol (3.7%), and passes the marks that were set beforehand."], "members": [{"member": "ZnH(NHtBu) (Z = H)", "ωB97M-V": 60.3, "PBE0-D3(BJ)": 66.8, "r²SCAN-D4": 62.3, "ωB97M(2)": 66.6, "CCSD(T)": 68.8}, {"member": "ZnMe(NHtBu) (Z = Me)", "ωB97M-V": 60.4, "PBE0-D3(BJ)": 66.6, "r²SCAN-D4": 61.7, "ωB97M(2)": 66.1, "CCSD(T)": 66.1}, {"member": "ZnCl(NHtBu) (Z = Cl)", "ωB97M-V": 61.5, "PBE0-D3(BJ)": 68.1, "r²SCAN-D4": 63.1, "ωB97M(2)": 67.7, "CCSD(T)": 69.9}, {"member": "Zn(NHtBu)2 (Z = NHtBu, tert-butylamido)", "ωB97M-V": 61.9, "PBE0-D3(BJ)": 67.9, "r²SCAN-D4": 63.1, "ωB97M(2)": 66.8, "CCSD(T)": 67.2}], "agreement": {"margin": 4.0, "all methods": {"on_each_member's_sign": {"agree": 4, "disagree": 0}, "on_each_pair's_order": {"agree": 0, "disagree": 0, "too_close_to_tell": 6}}, "PBE0-D3(BJ) against ωB97M-V": {"on_each_member's_sign": {"agree": 4, "disagree": 0}, "on_each_pair's_order": {"agree": 0, "disagree": 0, "too_close_to_tell": 6}, "mean_difference": 6.32, "mean_absolute_difference_as_percent_of_the_mean_size": 10.4, "mean_absolute_difference_in_changes_between_members_as_percent_of_their_mean_size": null}, "r²SCAN-D4 against ωB97M-V": {"on_each_member's_sign": {"agree": 4, "disagree": 0}, "on_each_pair's_order": {"agree": 0, "disagree": 0, "too_close_to_tell": 6}, "mean_difference": 1.53, "mean_absolute_difference_as_percent_of_the_mean_size": 2.5, "mean_absolute_difference_in_changes_between_members_as_percent_of_their_mean_size": null}, "ωB97M(2) against ωB97M-V": {"on_each_member's_sign": {"agree": 4, "disagree": 0}, "on_each_pair's_order": {"agree": 0, "disagree": 0, "too_close_to_tell": 6}, "mean_difference": 5.77, "mean_absolute_difference_as_percent_of_the_mean_size": 9.5, "mean_absolute_difference_in_changes_between_members_as_percent_of_their_mean_size": null}, "CCSD(T) against ωB97M-V": {"on_each_member's_sign": {"agree": 4, "disagree": 0}, "on_each_pair's_order": {"agree": 0, "disagree": 0, "too_close_to_tell": 6}, "mean_difference": 6.98, "mean_absolute_difference_as_percent_of_the_mean_size": 11.4, "mean_absolute_difference_in_changes_between_members_as_percent_of_their_mean_size": null}}}, {"quantity": "the saddle point's enthalpy over the separate reactants at 298 K, in kJ/mol", "methods_and_checks": ["Single points, in Gaussian bases, on PBE0-D3(BJ) structures, with shared vibrational and spin–orbit terms. CCSD(T) is in a triple-zeta basis, with MP2's correction to quadruple zeta. A member may never have been made. The check that follows covers only the members that are marked as within it. A check on 9 measured activation energies (of β-hydride elimination from alkyls of B, Al and Ga, and of the decay of SiH4, Si2H6 and GeH4) missed its marks, as only 5 gave a saddle in PBE0. With ωB97M-V added for such saddles, 9 of the same cases give one, and ωB97M-V is off by a mean of 10 kJ/mol (6.3%), and most on Si2H6, whose saddle lies under its products. Its changes between like molecules are 83% off, and too few are clear for a verdict."], "members": [{"member": "ZnH(NHtBu) (Z = H)", "ωB97M-V": 273.3, "PBE0-D3(BJ)": 261.7, "r²SCAN-D4": 258.6, "ωB97M(2)": 277.7, "CCSD(T)": 273.9}, {"member": "ZnMe(NHtBu) (Z = Me)", "ωB97M-V": 268.9, "PBE0-D3(BJ)": 257.6, "r²SCAN-D4": 254.3, "ωB97M(2)": 272.9, "CCSD(T)": 269.6}, {"member": "ZnCl(NHtBu) (Z = Cl)", "ωB97M-V": 279.8, "PBE0-D3(BJ)": 262.7, "r²SCAN-D4": 254.5, "ωB97M(2)": 282.1, "CCSD(T)": 278.3}, {"member": "Zn(NHtBu)2 (Z = NHtBu, tert-butylamido)", "ωB97M-V": 271.2, "PBE0-D3(BJ)": 259.1, "r²SCAN-D4": 254.5, "ωB97M(2)": 274.8, "CCSD(T)": 271.6}], "agreement": {"margin": 4.0, "all methods": {"on_each_member's_sign": {"agree": 4, "disagree": 0}, "on_each_pair's_order": {"agree": 1, "disagree": 1, "too_close_to_tell": 4}}, "PBE0-D3(BJ) against ωB97M-V": {"on_each_member's_sign": {"agree": 4, "disagree": 0}, "on_each_pair's_order": {"agree": 2, "disagree": 0, "too_close_to_tell": 4}, "mean_difference": -13.0, "mean_absolute_difference_as_percent_of_the_mean_size": 4.8, "mean_absolute_difference_in_changes_between_members_as_percent_of_their_mean_size": 51.4}, "r²SCAN-D4 against ωB97M-V": {"on_each_member's_sign": {"agree": 4, "disagree": 0}, "on_each_pair's_order": {"agree": 1, "disagree": 1, "too_close_to_tell": 4}, "mean_difference": -17.8, "mean_absolute_difference_as_percent_of_the_mean_size": 6.5, "mean_absolute_difference_in_changes_between_members_as_percent_of_their_mean_size": 98.0}, "ωB97M(2) against ωB97M-V": {"on_each_member's_sign": {"agree": 4, "disagree": 0}, "on_each_pair's_order": {"agree": 4, "disagree": 0, "too_close_to_tell": 2}, "mean_difference": 3.58, "mean_absolute_difference_as_percent_of_the_mean_size": 1.3, "mean_absolute_difference_in_changes_between_members_as_percent_of_their_mean_size": 19.3}, "CCSD(T) against ωB97M-V": {"on_each_member's_sign": {"agree": 4, "disagree": 0}, "on_each_pair's_order": {"agree": 4, "disagree": 0, "too_close_to_tell": 2}, "mean_difference": 0.05, "mean_absolute_difference_as_percent_of_the_mean_size": 0.3, "mean_absolute_difference_in_changes_between_members_as_percent_of_their_mean_size": 19.5}}}]}